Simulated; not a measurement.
{"formula": "CsHg3Br7", "space_group": "C2/m", "property": "electric field gradients and quadrupole couplings", "method": {"name": "r²SCAN+rVV10", "program": "dft", "known_error": "These runs use's own PAW data, which differ from the ground state's."}, "notes": ["The gradients are for atoms at rest. Vzz is the tensor's principal value of largest size. A coupling is the size of eQVzz/h, for the isotope's tabulated quadrupole moment Q (Stone, IAEA, INDC(NDS)-0833, 2021). A site's number counts its element's sites in the structure's order.", "Spin–orbit coupling is left out, which can move the gradients at and beside Hg. In our tests it moved some heavy elements' by next to nothing, and Bi's in Bi₂Se₃ by over half.", "The remaining notes are on the crystal's structure and ground state.", "The gap of a halide in r²SCAN+rVV10 is typically 25 to 35% too narrow, by our tests."], "caution": "The crystal's structure or ground state is in some doubt; see the notes after the results.", "values": {"sites": {"Cs": {"Vzz_1e21_V_per_m2": -11.0, "asymmetry": 0.02, "isotope": "133Cs", "quadrupole_coupling_size_MHz": 0.915, "highest_NQR_line_MHz": 0.196}, "Hg1": {"Vzz_1e21_V_per_m2": -48.9, "asymmetry": 0.09, "Vzz_axis": "towards a neighbouring Br", "isotope": "201Hg", "quadrupole_coupling_size_MHz": 457, "highest_NQR_line_MHz": 229}, "Hg2": {"Vzz_1e21_V_per_m2": -43.4, "asymmetry": 0.53, "Vzz_axis": "towards a neighbouring Br", "isotope": "201Hg", "quadrupole_coupling_size_MHz": 406, "highest_NQR_line_MHz": 212}, "Br1": {"Vzz_1e21_V_per_m2": 27.6, "asymmetry": 0.14, "isotope": "79Br", "quadrupole_coupling_size_MHz": 206, "highest_NQR_line_MHz": 103}, "Br2": {"Vzz_1e21_V_per_m2": 45.2, "asymmetry": 0.02, "isotope": "79Br", "quadrupole_coupling_size_MHz": 337, "highest_NQR_line_MHz": 169}, "Br3": {"Vzz_1e21_V_per_m2": 44.0, "asymmetry": 0.14, "isotope": "79Br", "quadrupole_coupling_size_MHz": 329, "highest_NQR_line_MHz": 165}}}, "structure": {"cell": {"a": 9.258, "b": 11.237, "c": 6.863, "beta": 93.03}, "sites": [["Cs", "2a", 0, 0, 0], ["Hg", "2b", 0, 0.5, 0], ["Hg", "4h", 0, 0.2658, 0.5], ["Br", "2c", 0, 0, 0.5], ["Br", "4i", 0.3462, 0, 0.2839], ["Br", "8j", 0.1667, 0.2885, 0.2261]], "relaxed_in": "r²SCAN+rVV10", "starting_structure": "a calculated one from the Alexandria database"}, "ground_state": {"method": "r²SCAN+rVV10", "program": "dft", "energy_above_hull_meV_per_atom": 23, "magnetic_order": "none"}, "notes_on_the_results": {"notes": ["We haven't compared a gradient at Hg1 and Hg2 with measurement, so the known error doesn't cover it.", "The remaining notes are on the crystal's structure and ground state.", "The crystal's relaxation moved far from the starting structure.", "The crystal's strongest bonds, judged by their lengths, formed layers before its relaxation, and now form a three-dimensional network."]}, "run_times": {"this_property": ["r²SCAN+rVV10 single point with electric field gradients (11 atoms, 120 k-points): 31 s on 4 vCPUs (Intel Xeon)."]}}